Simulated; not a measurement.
{"film": "amorphous Ta₃N₅", "guest": "Cu", "charge": "+2", "method": "Plane-wave PAW DFT in our DFT code, at Γ, in fixed periodic cells with one added atom of the guest. Many starts were proposed by a learned potential, and r²SCAN found every structure here, with a cutoff of 330 eV, coarse grids and a held total spin. Energies are single points at those structures, with a free spin and the program's search for lower electronic states, in r²SCAN, r²SCAN+rVV10 and PBEsol at 570 eV, and in HSE06 and DD-PBE0 at 510 eV. (The cutoffs are smooth, and the program's warnings quote their upper ends, 10% higher.) Another method may prefer another site, spin or path than r²SCAN's. DD-PBE0 is PBE0 with 1/ε∞ of exact exchange, here 0.11. A full shell with a wide gap was tested for a magnetic state only in r²SCAN. There is no spin–orbit coupling, and no thermal or zero-point term. A cell's highest filled and lowest empty Kohn–Sham levels are given where they lie at the guest, shifted for its images, which can put them outside the gap.", "cells": "The film is modelled by 5 periodic cells, with no surface, which were chosen from 8 for a low energy and a wide gap. They were quenched from the melt, with springs to keep hot anions from pairing: 3 by the learned potential NEP89, under 1 GPa, at a median of about 40 K/ps and 2 by the learned potential PET-MAD-S 1.6 at a median of about 300 K/ps. The learned potential PET-MAD-S 1.6 then annealed each briefly and kept whichever of 230 or more local disturbances lowered it, and r²SCAN+rVV10 relaxed it to zero stress. This record uses 2 of them.", "check_against_measurements": "This film and charge haven't been checked. In the method's main check, which it missed, singly charged ions' barriers in SiO₂ and As₂Se₃ were about a quarter too low. Six looser comparisons were from 56% too low to 31% too high, and four disputed or doubtful measurements were missed by factors of 2 to 9.", "known_errors": "Cells' barriers scatter by a median 21% of their mean. A missed chain leaves a barrier too high, and a missed site too low. Searched twice as hard from another seed, 11 barriers under 2.8 eV moved by a mean of 7% (37% at worst). Higher ones are usually too high: 11 moved by a mean of 12% (39% at worst), mostly downwards. The RPA, at r²SCAN's structures, differed from 113 full shells' barriers by a mean of 4%, and VASP's r²SCAN from 14 barriers by 1%. In cells four times as large, 9 barriers at charge +1 moved by a mean of 1.4%, and 3 other saddles weren't found again. Real films have rarer and deeper traps, and other defects, than a few small cells do.", "film_alone": {"atoms_in_a_cell": {"N": 70, "Ta": 42}, "density_g_per_cm3": 10.28, "r²SCAN_permittivity_at_Γ_as_a_median_of_three_cells": {"static": 42.15, "optical": 8.98}, "gap_at_Γ_eV": {"r²SCAN": 1.71, "r²SCAN+rVV10": 1.7, "PBEsol": 1.41, "HSE06": 2.33, "DD-PBE0": 2.14}}, "definitions": "A cell's barrier is the highest top on the lowest chain of hops found that takes the guest from its lowest site to a site at least 10 Å away, and counts from the lowest site. The search, in r²SCAN, pulled the guest from the low sites in many directions, ran elastic bands between some of them, converged the saddles that mattered, and relaxed to both sides of each. The other methods were run only at the first site and r²SCAN's one or two highest tops, so they can miss their own highest. It's that atom's own barrier, with no field and no other defect. The charge is the whole cell's, and the barrier has no correction for its images. The film's strain energy is that of its atoms as they stand, with the guest taken away, over the untouched film. Its lasting change compares the last site with the first, each emptied and relaxed. Two of the film's atoms count as bonded up to 0.33 Å over their covalent radii's sum, unless both are Si, Ge, B or P and they share two or more N, O or C neighbours. A bond is listed as broken or made only if their distance also changes by over 0.5 Å, and a metal's contacts with metals, Si or Ge aren't listed.", "this_charge's_mean_energy_over_the_stablest_at_mid-gap_eV": {"r²SCAN": 0.39, "HSE06": 0.28}, "mean_barrier_eV": {"r²SCAN": 2.09, "r²SCAN+rVV10": 2.09, "PBEsol": 1.53, "HSE06": 2.15, "DD-PBE0": 1.97}, "methods_spread_percent_of_r²SCAN's": 30, "methods_agree_on_the_cells'_order": true, "rates": {"about": "log₁₀ of the rate a second of such a move, from each method's mean barrier, with an assumed prefactor of 10¹³ a second, no field, and the film and the charge unchanged. An error of 0.2 eV is 1.5 powers of ten at 400 °C.", "100 °C": {"r²SCAN": -15.2, "r²SCAN+rVV10": -15.2, "PBEsol": -7.7, "HSE06": -16.0, "DD-PBE0": -13.6, "r²SCAN's_slowest_and_fastest_cells": [-17.5, -13.0]}, "400 °C": {"r²SCAN": -2.6, "r²SCAN+rVV10": -2.6, "PBEsol": 1.5, "HSE06": -3.1, "DD-PBE0": -1.7, "r²SCAN's_slowest_and_fastest_cells": [-3.9, -1.4]}}, "by_cell": {"cell 1": {"search": "206 pulls and 10 bands met 61 sites and 13 converged saddles, in 6,525 force calls, of which the last 3,940 gained little or nothing.", "barrier_eV": {"r²SCAN": 2.26, "r²SCAN+rVV10": 2.28, "PBEsol": 1.64, "HSE06": 2.29, "DD-PBE0": 2.2}, "r²SCAN": {"lowest_site": {"film's_bonds_changed": "none", "neighbours_Å": "N 2.08, N 2.12, N 2.13, N 2.22", "guest's_Bader_charge_e": 0.95, "cell's_moment_μB": 1.0, "guest's_Hirshfeld_moment_μB": 0.45, "lowest_empty_level": {"over_the_film's_valence_edge_eV": 0.63, "share_on_the_guest": 0.41}, "film's_strain_energy_eV": 1.31, "atoms_within_3.6_Å_of_the_guest_xyz": "N -1.15 1.63 -0.58; N -1.90 -0.88 -0.34; N -0.01 -1.11 1.82; N 2.03 0.56 -0.69; Ta -2.65 0.80 0.42; N -0.63 -3.04 -0.31; N -2.04 0.95 2.23; Ta 0.72 -2.86 1.30; Ta -1.88 -1.88 -2.17; Ta 3.19 -1.08 -0.70; N 2.14 -2.68 -0.39; N 1.64 2.82 1.21; N -0.02 -2.13 -2.82; Ta -0.70 3.00 -1.77"}, "highest_top": {"distance_from_the_lowest_site_Å": 4.2, "film's_bonds_changed_since_then": {"made": {"Ta–N": 1}}, "neighbours_Å": "N 1.86, N 1.88, N 2.17, Ta 2.52", "guest's_Bader_charge_e": 0.63, "cell's_moment_μB": 1.0, "film's_strain_energy_eV": 1.58, "atoms_within_3.6_Å_of_the_guest_xyz": "N -0.78 -0.85 1.46; N 1.14 0.66 -1.34; N -1.68 1.24 -0.59; Ta -1.51 1.16 1.65; Ta -0.62 1.01 -2.29; Ta 2.37 -0.85 -0.72; N 0.17 2.14 1.68; N 1.07 -2.39 -0.94; Ta 0.32 -2.58 1.15; N 2.42 -1.01 1.18; N -1.15 -0.95 -2.60"}, "hops": [{"top_eV": 2.26, "neighbours_at_the_top_Å": "N 1.86, N 1.88, N 2.17, Ta 2.52", "next_site_eV": 0.81, "neighbours_there_Å": "N 2.01, N 2.04, N 2.08, N 2.46, Ta 2.71", "guest_moves_Å": 6.8, "film's_largest_move_Å": 0.4, "lesser_sites_passed": 3}, {"top_eV": 1.54, "neighbours_at_the_top_Å": "N 1.83, N 2.10, N 2.17, N 2.34, Ta 2.55, Ta 2.61", "next_site_eV": 0.95, "neighbours_there_Å": "N 1.82, N 1.87, N 2.36, Ta 3.33", "guest_moves_Å": 2.4, "film's_largest_move_Å": 0.2}, {"top_eV": 1.33, "neighbours_at_the_top_Å": "N 2.05, N 2.20, N 2.22, N 2.22", "next_site_eV": 1.07, "neighbours_there_Å": "N 1.91, N 1.92, N 2.00, Ta 3.46", "guest_moves_Å": 2.0, "film's_largest_move_Å": 0.3}, {"top_eV": 1.66, "neighbours_at_the_top_Å": "N 2.01, N 2.03, N 2.33, N 2.42", "next_site_eV": 1.46, "neighbours_there_Å": "N 1.86, N 1.87, N 2.12", "guest_moves_Å": 2.0, "film's_largest_move_Å": 0.2}], "film's_bonds_changed_at_the_end": "none", "lasting_change_in_the_film_eV": 0.0}}, "cell 2": {"search": "139 pulls and 15 bands met 63 sites and 12 converged saddles, in 5,951 force calls, of which the last 4,034 gained little or nothing.", "barrier_eV": {"r²SCAN": 1.92, "r²SCAN+rVV10": 1.9, "PBEsol": 1.42, "HSE06": 2.01, "DD-PBE0": 1.75}, "r²SCAN": {"lowest_site": {"film's_bonds_changed": {"broken": {"Ta–N": 1}}, "neighbours_Å": "N 1.92, N 1.93, N 2.02, N 2.03", "guest's_Bader_charge_e": 0.98, "cell's_moment_μB": 1.0, "guest's_Hirshfeld_moment_μB": 0.46, "highest_filled_level": {"over_the_film's_valence_edge_eV": 0.31, "share_on_the_guest": 0.27}, "lowest_empty_level": {"over_the_film's_valence_edge_eV": 1.27, "share_on_the_guest": 0.32}, "film's_strain_energy_eV": 1.59, "atoms_within_3.6_Å_of_the_guest_xyz": "N 1.80 -0.65 -0.06; N -0.61 -1.79 0.38; N -1.67 0.34 -1.08; N 0.79 1.73 -0.69; Ta 2.57 0.85 -1.01; N 0.49 1.38 2.54; Ta -1.06 2.23 -1.63; Ta -2.64 -1.41 0.12; Ta -1.18 -0.75 -2.82; N 0.45 0.42 -3.12; Ta 2.02 -2.35 0.76; N 1.00 -1.72 2.58; Ta -0.73 -2.81 2.01"}, "highest_top": {"distance_from_the_lowest_site_Å": 4.9, "film's_bonds_changed_since_then": {"broken": {"Ta–N": 2}, "made": {"Ta–N": 5}}, "neighbours_Å": "N 1.92, N 1.96, N 2.04, N 2.07", "guest's_Bader_charge_e": 0.8, "cell's_moment_μB": 1.0, "guest's_Hirshfeld_moment_μB": 0.32, "lowest_empty_level": {"over_the_film's_valence_edge_eV": 0.47, "share_on_the_guest": 0.28}, "film's_strain_energy_eV": 2.17, "atoms_within_3.6_Å_of_the_guest_xyz": "N -1.11 1.34 0.81; N -0.53 -0.03 -1.89; N 1.60 -1.26 -0.04; N -1.10 -1.25 1.23; Ta 1.39 -0.86 -2.04; Ta -0.72 0.46 2.51; Ta -2.39 1.15 -0.60; N 1.30 1.09 2.12; Ta 0.36 -2.51 1.01; N 2.66 1.06 -0.40; Ta 2.56 -0.14 1.47; N 1.31 -1.65 2.54; N -0.37 -3.26 -0.82"}, "hops": [{"top_eV": 1.62, "neighbours_at_the_top_Å": "N 1.93, N 2.02, N 2.06, N 2.16, N 2.41, Ta 2.58", "next_site_eV": 0.85, "neighbours_there_Å": "N 1.96, N 2.00, N 2.00, N 2.01", "guest_moves_Å": 3.3, "film's_largest_move_Å": 0.7, "lesser_sites_passed": 2}, {"top_eV": 1.92, "neighbours_at_the_top_Å": "N 1.92, N 1.96, N 2.04, N 2.07", "next_site_eV": 0.31, "neighbours_there_Å": "N 1.97, N 1.97, N 2.04, N 2.05", "guest_moves_Å": 3.9, "film's_largest_move_Å": 0.5, "lesser_sites_passed": 1}, {"top_eV": 1.22, "neighbours_at_the_top_Å": "N 1.94, N 2.00", "next_site_eV": 0.77, "neighbours_there_Å": "N 1.88, N 1.96, N 2.06", "guest_moves_Å": 3.1, "film's_largest_move_Å": 0.3, "lesser_sites_passed": 1}, {"top_eV": 1.31, "top_is": "the highest point of a pull or a band, as no saddle converged", "neighbours_at_the_top_Å": "N 1.85, N 1.88, N 2.00", "next_site_eV": 0.21, "neighbours_there_Å": "N 1.89, N 1.91, N 2.02, N 2.03", "guest_moves_Å": 2.7, "film's_largest_move_Å": 1.4, "lesser_sites_passed": 1}], "film's_bonds_changed_at_the_end": {"broken": {"Ta–N": 3}, "made": {"Ta–N": 6}}, "lasting_change_in_the_film_eV": 0.34}}}, "doubts": ["Some of these results are doubtful; see the notes after them."], "notes_on_the_results": {"doubts": ["At the highest top in cell 1, in r²SCAN, r²SCAN+rVV10 and PBEsol, a hole lies in the film, or in a new bond between its anions.", "At the highest top in cell 1, in HSE06 and DD-PBE0, much of the spin lies in the film, away from the guest."]}, "run_times": ["further relaxations at one charge, in r²SCAN at the searches' cutoff, in our DFT code, 2 runs (113 atoms): 3,805 to 5,732 s each on 16 vCPUs (Intel Xeon).", "a stretch of the search for hops, in r²SCAN at the searches' cutoff, in our DFT code, 7 runs (113 atoms): 2,683 to 9,255 s each on 16 vCPUs (AMD EPYC, Intel Xeon, Intel Xeon 6975P-C).", "bands that could complete a lower chain, in r²SCAN at the searches' cutoff, in our DFT code, 2 runs (113 atoms): 49 to 57 s each on one H100.", "single points in r²SCAN, with the search for lower states, in our DFT code, 7 runs (112 to 113 atoms): 385 to 1,608 s each on 8 vCPUs (AMD EPYC, Intel Xeon).", "single points in r²SCAN, then r²SCAN+rVV10, then PBEsol, with the search for lower states, in our DFT code, 4 runs (113 atoms): 652 to 893 s each on 8 vCPUs (AMD EPYC 9755, Intel Xeon).", "single points in HSE06, then DD-PBE0, with the search for lower states, in our DFT code, 2 runs (113 atoms): 2,178 to 2,401 s each on 16 vCPUs (Intel Xeon).", "relaxations of the film with the guest taken out, in r²SCAN at the searches' cutoff, in our DFT code, 2 runs (112 atoms): 154 to 275 s each on 4 vCPUs (AMD EPYC).", "single points in HSE06, then DD-PBE0, with the search for lower states, in our DFT code, 2 runs (113 atoms): 32 to 38 s each on one H100."]}